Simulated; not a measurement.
{"formula": "MgAu12In3", "space_group": "P4/mmm", "property": "Mössbauer parameters", "of": {"nucleus": "197Au"}, "method": {"name": "r²SCAN", "program": "dft", "known_error": "Those of linear gold(I) were 11 to 38% too small, and those of square-planar gold(III) up to 1.9 mm/s off, most of all where the measured one is near zero."}, "notes": ["Spin–orbit coupling is left out, which can move the gradients at and beside Au and In. In our tests it moved some heavy elements' by next to nothing, and Bi's in Bi₂Se₃ by over half."], "caution": "Some of these results are doubtful; see the notes after them.", "values": {"sites": {"Au1": {"isomer_shift_mm_per_s": null, "quadrupole_splitting_mm_per_s": -0.65, "Vzz_1e21_V_per_m2": -6.16, "asymmetry": 0, "Vzz_axis": "along c"}, "Au2": {"isomer_shift_mm_per_s": null, "quadrupole_splitting_mm_per_s": -0.85, "Vzz_1e21_V_per_m2": -8.03, "asymmetry": 0, "Vzz_axis": "along c"}, "Au3": {"isomer_shift_mm_per_s": null, "quadrupole_splitting_mm_per_s": -0.84, "Vzz_1e21_V_per_m2": -7.92, "asymmetry": 0, "Vzz_axis": "along c"}, "Au4": {"isomer_shift_mm_per_s": null, "quadrupole_splitting_mm_per_s": -0.94, "Vzz_1e21_V_per_m2": -8.89, "asymmetry": 0.1, "Vzz_axis": "at right angles to c"}, "Au5": {"isomer_shift_mm_per_s": null, "quadrupole_splitting_mm_per_s": -0.85, "Vzz_1e21_V_per_m2": -8.01, "asymmetry": 0.1, "Vzz_axis": "at right angles to c"}}}, "structure": {"cell": {"a": 4.177, "c": 16.63}, "sites": [["Mg", "1a", 0, 0, 0], ["Au", "1c", 0.5, 0.5, 0], ["Au", "1d", 0.5, 0.5, 0.5], ["Au", "2h", 0.5, 0.5, 0.2463], ["Au", "4i", 0, 0.5, 0.1197], ["Au", "4i", 0, 0.5, 0.3734], ["In", "1b", 0, 0, 0.5], ["In", "2g", 0, 0, 0.2469]], "relaxed_in": "r²SCAN", "starting_structure": "a calculated one from the Alexandria database"}, "ground_state": {"method": "r²SCAN", "program": "dft", "energy_above_hull_meV_per_atom": 27, "magnetic_order": "none"}, "notes_on_the_results": {"notes": ["The parameters are for atoms at rest. Velocities are for the γ ray of 77.3 keV. The splitting has the sign of eQVzz, for the ground level's tabulated quadrupole moment Q of +547 mb (Stone, IAEA, INDC(NDS)-0833, 2021). A site's number counts its element's sites in the structure's order.", "At Au1 the isomer shift comes out as +0.64 mm/s.", "At Au1, a coarser mesh of k-points changes the quadrupole splitting by 0.08 mm/s.", "At Au2 the isomer shift comes out as +0.09 mm/s.", "At Au2, a coarser mesh of k-points changes the quadrupole splitting by 0.06 mm/s.", "At Au3 the isomer shift comes out as +0.23 mm/s.", "At Au3, a coarser mesh of k-points changes the quadrupole splitting by 0.06 mm/s.", "At Au4 the isomer shift comes out as +0.65 mm/s.", "At Au4, a coarser mesh of k-points changes the quadrupole splitting by 0.07 mm/s.", "At Au5 the isomer shift comes out as +0.04 mm/s.", "By Löwdin's projections in the DFT code, Au2's d orbitals hold 9.73 electrons, and dxy + dx²−y² − (dxz + dyz)/2 − dz² is −0.04, with z along the axis of Vzz; Au4's d orbitals hold 9.76 electrons, and dxy + dx²−y² − (dxz + dyz)/2 − dz² is 0.00, with z along the axis of Vzz; Au5's d orbitals hold 9.73 electrons, and dxy + dx²−y² − (dxz + dyz)/2 − dz² is −0.04, with z along the axis of Vzz. These counts move charge from anions to cations, so they compare only between sites with like neighbours, and to about 0.03 electron. A positive imbalance makes Vzz more positive, but uneven p orbitals, which aren't counted, often outweigh it.", "The isomer shift is against a source in Pt, from the density at the nucleus by a straight line that is fitted to the measured shifts of 12 sites. It misses those by nearly a fifth of their range, so the shift isn't given as a value."]}, "run_times": {"this_property": ["r²SCAN single point with electric field gradients (16 atoms, 676 k-points): 36 s on 4 vCPUs (AMD EPYC).", "r²SCAN single point with electric field gradients on a coarser k-mesh as a check (16 atoms, 288 k-points): 56 s on 4 vCPUs (Intel Xeon).", "r²SCAN single point (16 atoms, 726 k-points): 16 s on 16 vCPUs (AMD EPYC).", "Together these used 10 vCPU-minutes."]}}